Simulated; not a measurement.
{"formula": "ZrCo3Al2", "space_group": "P4/mmm", "property": "altermagnetism and spin splitting", "method": {"name": "r²SCAN", "program": "dft", "known_error": "Its classing of a given order agreed with a second analysis for all 137 antiferromagnets in our tests, so it is as sure as the calculated order and structure."}, "notes": ["In the calculated order, spins are parallel out to 2.81 Å, and opposed in half of the Co1–Co1 pairs at 2.95 Å and in half of the Co2–Co2 pairs at 2.95 Å. An element's sites are numbered as they come in the structure. The real crystal's pattern can be another.", "The remaining notes are on the crystal's structure and ground state.", "r²SCAN puts the magnetic metals Cr, Fe and Co too low in energy beside many of their compounds, so one that has been made can seem unstable, most of all where that element is among its competing phases.", "r²SCAN can give a metal moments that are too large, or that the real one lacks, and can choose the wrong order."], "caution": "The crystal's structure or ground state is in some doubt; see the notes after the results.", "structure": {"cell": {"a": 2.955, "c": 9.05}, "sites": [["Zr", "1a", 0, 0, 0], ["Co", "1d", 0.5, 0.5, 0.5], ["Co", "2h", 0.5, 0.5, 0.1895], ["Al", "2g", 0, 0, 0.3458]], "relaxed_in": "r²SCAN", "starting_structure": "a guess, made by putting other elements into a known structure and scaling its cell"}, "values": {"is_altermagnet": false, "largest_spin_moment_within_a_sphere_μB": 1.14}, "ground_state": {"method": "r²SCAN", "program": "dft", "energy_above_hull_meV_per_atom": 139, "magnetic_order": "antiferromagnetic"}, "notes_on_the_results": {"notes": ["It isn't an altermagnet, since a translation takes one spin's atoms to the other's, which makes the two spins' bands the same at every k-point. None of the orders that were searched is one.", "The remaining notes are on the crystal's structure and ground state.", "In its magnetic order, a distortion strains the crystal by up to 1.8%, which is averaged out in the structure that is given."]}}